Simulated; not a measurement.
{"formula": "Rh", "space_group": "Fm-3m", "property": "orbital make-up of the electronic states", "method": {"name": "r²SCAN, with Löwdin's projections of the states", "program": "our DFT code", "known_error": "In our tests on 61 crystals, our DFT code and VASP agreed within 0.05 eV on a centre and 1 point on a share nine times in ten, but another choice of orbitals often changes a share by 10 to 60% of itself, and typically moves a centre by 0.1 eV, or by 0.3 for an early metal's d and 0.7 for a metal's p."}, "notes": ["Our DFT code projects the states on free atoms' orbitals, made orthogonal by Löwdin's method, and our own script averages over energy, so counts and shares are approximate.", "A shell's centre is the mean energy of the middle 80% of its filled states, over all its element's atoms, and its marks are the means around their 10% and 90% points. Its count includes its share of the bonds, so a formally empty shell has one too.", "Energies are from the Fermi level, and states are counted down to −12 eV. A shell may have gaps between its marks, so its centre is a mean and needn't be a level. Weight in a distant band can pull a mark far out, and the centre too.", "Densities of states are of both spins, and are converged to about 5%, except beside narrow peaks and in dips. Those at the Fermi level are averaged over about 0.1 eV, so beside a steep edge they take in its tail.", "The rest of the states lies in shells that aren't named, such as most elements' outer s, or in no orbital, as between the atoms. Most metals' empty p shells aren't projected on, so their neighbours' counts and shares take in part of that weight."], "caution": "The crystal's structure or ground state is in some doubt; see the notes after the results.", "structure": {"cell": {"a": 3.8}, "sites": [["Rh", "4a", 0, 0, 0]], "relaxed_in": "r²SCAN", "starting_structure": "a measured one from the Crystallography Open Database"}, "values": {"filled_shells": {"Rh 4d": {"electrons_per_atom": 8.1, "centre_eV": -3.15, "lower_mark_eV": -5.6, "upper_mark_eV": -0.7}}, "states_at_the_fermi_level_per_eV_per_atom": 1.24, "mean_states_per_eV_per_atom_in_ranges_from_the_fermi_level": {"−1.5 to 0 eV": 1.27, "−0.3 to 0 eV": 1.17, "0 to 0.3 eV": 1.36, "0 to 1.5 eV": 1.06}, "shares_at_the_fermi_level_percent": {"Rh 4d": 96, "the rest": 4}, "states_at_the_fermi_level_per_eV_per_atom_of_its_element": {"Rh 4d": 1.19}}, "ground_state": {"method": "r²SCAN", "program": "our DFT code", "energy_above_hull_meV_per_atom": 0, "magnetic_order": "none"}, "notes_on_the_results": {"notes": ["Within 1.5 eV of the Fermi level the density of states, per eV and atom and averaged over about 0.1 eV, is highest (2.10) at +0.50 eV. Within 1.5 eV of the Fermi level it is lowest (0.21) at +1.35 eV.", "The remaining notes are on the crystal's structure and ground state.", "Learned potentials relaxed some other structures of this formula and put them higher, and DFT didn't calculate them, so one may still be lower."]}, "run_times": {"this_property": ["Our DFT code, r²SCAN single point with density of states (1 atom, 16×16×16 k-mesh, 30×30×30 k-mesh for the density of states): 4 s on 4 vCPUs (AMD EPYC)."]}}